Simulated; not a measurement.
{"formula": "C9H17B10NO", "space_group": "P-1", "property": "band gap", "method": {"name": "HSE06, without phonons or spin–orbit coupling, but for the values that name the coupling", "program": "dft", "known_error": "In our tests on crystals of molecules or rare-gas atoms, HSE06's gap was 2 to 4.6 eV narrower than our G₀W₀'s and 3.8 narrower than one measured band gap, though 0.3 above one edge of absorption."}, "notes": ["Coordinates of k are in the reciprocal axes of the conventional cell."], "values": {"band_gap_eV": 4.62, "gap_type": "direct", "valence_top_at": "Γ", "conduction_bottom_at": "Γ", "least_direct_gap_eV": 4.62, "band_gap_with_spin_orbit_eV": 4.62}, "structure": {"cell": {"a": 6.942, "b": 9.495, "c": 12.169, "alpha": 104.86, "beta": 105.31, "gamma": 104.8}, "sites": [["C", "2i", 0.0296, 0.4778, 0.2614], ["C", "2i", 0.0415, 0.3943, 0.6764], ["C", "2i", 0.1383, 0.3978, 0.3514], ["C", "2i", 0.2134, 0.1382, 0.6067], ["C", "2i", 0.2355, 0.2205, 0.7247], ["C", "2i", 0.328, 0.0393, 0.5891], ["C", "2i", 0.3698, 0.2021, 0.8236], ["C", "2i", 0.4648, 0.0223, 0.6871], ["C", "2i", 0.4842, 0.1037, 0.8045], ["H", "2i", 0.0579, 0.1213, 0.3358], ["H", "2i", 0.0521, 0.2439, 0.9626], ["H", "2i", 0.1367, 0.3642, 0.8378], ["H", "2i", 0.1085, 0.1516, 0.5303], ["H", "2i", 0.1461, 0.4436, 0.4442], ["H", "2i", 0.1536, 0.5907, 0.1194], ["H", "2i", 0.2161, 0.952, 0.9324], ["H", "2i", 0.2677, 0.6378, 0.937], ["H", "2i", 0.2564, 0.7157, 0.7122], ["H", "2i", 0.2605, 0.0972, 0.1345], ["H", "2i", 0.3085, 0.9744, 0.497], ["H", "2i", 0.3846, 0.2651, 0.9152], ["H", "2i", 0.4082, 0.6449, 0.3757], ["H", "2i", 0.4117, 0.9097, 0.1181], ["H", "2i", 0.4816, 0.3516, 0.393], ["H", "2i", 0.4464, 0.0552, 0.3274], ["H", "2i", 0.4911, 0.4311, 0.1606], ["B", "2i", 0.0804, 0.8306, 0.8719], ["B", "2i", 0.0783, 0.2058, 0.28], ["B", "2i", 0.078, 0.2856, 0.068], ["B", "2i", 0.1131, 0.6542, 0.8804], ["B", "2i", 0.1154, 0.7054, 0.7499], ["B", "2i", 0.1404, 0.4835, 0.1531], ["B", "2i", 0.1972, 0.1992, 0.1674], ["B", "2i", 0.2999, 0.5201, 0.3051], ["B", "2i", 0.3323, 0.3438, 0.3139], ["B", "2i", 0.3334, 0.3939, 0.1829], ["O", "2i", 0.0202, 0.3644, 0.5694], ["N", "2i", 0.1276, 0.3251, 0.7504]], "relaxed_in": "r²SCAN+rVV10", "starting_structure": "a measured one from the Crystallography Open Database"}, "ground_state": {"method": "r²SCAN+rVV10", "program": "dft", "energy_above_hull_meV_per_atom": 239, "band_gap_eV": 3.85, "magnetic_order": "none"}, "notes_on_the_results": {"notes": ["The valence bands are as high at the zone-boundary point k = (0, 0, 0.5), to within 0.01 eV.", "Spin–orbit coupling doesn't change the gap in r²SCAN on this structure, and so is taken not to change HSE06's.", "The remaining notes are on the crystal's structure and ground state.", "Its volume ends 7% smaller than in the measured structure from which it began. The calculation leaves out thermal and zero-point expansion."]}, "run_times": {"this_property": ["HSE06 single point with band energies (76 atoms, 12 k-points, bands at 7 k-points): 67 s on 32 vCPUs (Intel Xeon).", "r²SCAN single point, 2 runs (76 atoms): 17 s (18 k-points) and 32 s (72 k-points) on 16 vCPUs (Intel Xeon).", "r²SCAN single point with band energies, 2 runs (76 atoms, 18 k-points): 28 s (bands at 29 k-points) and 46 s (bands at 89 k-points) on 16 vCPUs (Intel Xeon).", "r²SCAN+SOC single point with band energies (76 atoms, 18 k-points, with a search for the band edges over many further k-points): 36 s on 16 vCPUs (Intel Xeon).", "Together these used 78 vCPU-minutes.", "Of these, the runs added for a study of the band edges with spin–orbit coupling (methods run: r²SCAN, r²SCAN+SOC) used 42 vCPU-minutes.", "A calculation may also rest on runs that weren't added for it."]}}